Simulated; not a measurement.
{"formula": "RuRh3Zn2", "space_group": "P4/mmm", "property": "Bader charges", "method": {"name": "r²SCAN, with Bader's analysis of the density", "program": "our DFT code", "known_error": "In our tests on over 100 crystals, our DFT code's and VASP's mean charges of an element differed by 0.01 e in the median, and by about 0.3 e at most, in perchlorates, where our DFT code's match a calculation with all the electrons."}, "notes": ["Sites are numbered by element in the order of the structure's list, and are given only where an element's atoms differ by 0.05 e or more.", "A Bader charge is not an oxidation state: in a salt it's usually smaller, and in an alloy it also counts how the atoms share the space.", "Our own script averages the atoms' charges, and gives any maximum of the density on a bond between two like atoms of a non-metal or metalloid to those atoms.", "Electrons between the atoms, as in an electride, count as an atom's unless the density has a maximum there."], "structure": {"cell": {"a": 2.775, "c": 10.466}, "sites": [["Ru", "1a", 0, 0, 0], ["Rh", "1d", 0.5, 0.5, 0.5], ["Rh", "2h", 0.5, 0.5, 0.1713], ["Zn", "2g", 0, 0, 0.339]], "relaxed_in": "r²SCAN", "starting_structure": "a calculated one from the Alexandria database"}, "values": {"mean_charges_e": {"Ru": 0.21, "Rh": -0.35, "Zn": 0.41}, "charges_of_unlike_sites_e": {"Rh1": -0.45, "Rh2": -0.29}, "mean_basin_volumes_Å3": {"Ru": 13.6, "Rh": 15.2, "Zn": 10.6}}, "ground_state": {"method": "r²SCAN", "program": "our DFT code", "energy_above_hull_meV_per_atom": 64, "magnetic_order": "none"}, "run_times": {"this_property": ["Our DFT code, r²SCAN single point with Bader charges (6 atoms, 1,176 k-points): 18 s on 4 vCPUs (AMD EPYC)."]}}